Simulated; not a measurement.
{"formula": "Sc5HfPt6", "space_group": "Immm", "property": "optical response and colour of a metal", "method": {"name": "r²SCAN", "program": "dft", "known_error": "In our tests on 21 metals, its reflectance near 633 nm missed the measured one by 4 percentage points in the median, but by 19 to 28 in copper, TiN and AuAl₂, and in an earlier test by 38 in VN."}, "notes": ["The spectrum is that of independent particles, without local fields or spin–orbit coupling. The free electrons' damping isn't calculated, but taken as 0.1 eV. The transitions between bands are smeared by 0.1 eV, and their lifetimes, which would smooth peaks and dips, are left out.", "A reflectance is a flat surface's at normal incidence, and the colour is that of its mirror reflection in daylight. They and ε are means over polarisations. The film is free-standing and has that mean ε, and the sunlight is AM1.5G. The sphere is far smaller than the wavelength, and a value for a range is a mean over photon energy. The dip is the lowest clear local minimum from 390 to 750 nm, and its place is only rough.", "The lowest plasmon is taken as the first energy at which ε₁ rises through zero with an ε₂ under 2, or under 5 if that zero is sharp. The strongest peak of energy loss can lie far higher."], "structure": {"cell": {"a": 4.644, "b": 6.625, "c": 13.955}, "sites": [["Sc", "2a", 0, 0, 0], ["Sc", "4i", 0, 0, 0.3293], ["Sc", "4j", 0.5, 0, 0.166], ["Hf", "2d", 0.5, 0, 0.5], ["Pt", "4h", 0, 0.2379, 0.5], ["Pt", "8l", 0, 0.2534, 0.1617]], "relaxed_in": "r²SCAN", "starting_structure": "a calculated one from the Alexandria database"}, "values": {"unscreened_plasma_energy_of_free_electrons_eV": 6.34, "least_unscreened_plasma_energy_over_polarisations_eV": 5.91, "polarisation_of_plasmon_and_onset": "along b", "lowest_plasmon_eV": 2.6, "interband_onset_eV": null, "width_of_clear_window_above_plasmon_eV": 0.0, "reflectance_percent": {"450 nm": 13, "550 nm": 51, "633 nm": 61, "650 nm": 62}, "permittivity_at_633_nm": {"ε1": -6.3, "ε2": 7.5}, "dip_in_reflectance": {"wavelength_nm": 450, "reflectance_percent": 13}, "interband_ε2": {"0.5 eV": 21, "0.75 eV": 9.1, "1 eV": 8.3, "1.25 eV": 8.7, "1.5 eV": 7.8, "2 eV": 6.7, "3 eV": 2.8, "5 eV": 19}, "plasmonic_quality_−ε1/ε2_at_633_nm": 0.85, "colour_CIELAB": {"L*": 76, "a*": -4, "b*": 45, "C*": 45}, "sunlight_absorbed_by_an_opaque_piece_percent": 36, "daylight_through_a_10_nm_film_percent": 56, "width_of_hyperbolic_range_eV": 0.0, "absorption_of_a_small_sphere_in_water_um2_per_um3": {"400 to 700 nm": 31, "700 to 1350 nm": 5.9}, "mean_interband_ε2_from_800_to_2500_nm": 9.6}, "ground_state": {"method": "r²SCAN", "program": "dft", "energy_above_hull_meV_per_atom": 42, "magnetic_order": "none"}, "notes_on_the_results": {"notes": ["The free electrons' plasma energy is 6.34 eV (6.4 along a, 6.6 along b and 5.9 along c). The plasmon is given for light polarised along b, where the crystal conducts best. With the transitions between bands, the lowest plasmon lies at 2.60 eV, where that polarisation's ε₁ rises through zero and ε₂, with the free electrons' part, is 3.0. With such a loss a zero counts only if its width is under a fifth of its energy, and this one's width is 0.46 eV. By axis, the lowest plasmons are: 2.61 eV along a, 2.60 eV along b and 2.60 eV along c.", "Up to 8 eV, the mean ε₂ of the transitions between bands has a local peak of 21 at 4.8 eV. For light polarised along b, the ε₂ of the transitions between bands is already over 1 at 0.3 eV, the lowest energy that is looked at, so no onset is given. It is over 1 at the plasmon, so no clear window, in which it would stay under 1, opens there.", "At 633 nm, depending on the polarisation, it reflects 62% along a, 59% along b and 61% along c, a contrast of 2 points by the unrounded values.", "Between 0.5 and 5 eV, a small sphere of it in water absorbs with its most prominent peak at 2.44 eV, where its cross-section for each volume is 56 μm² per μm³ and ε is −2.1 + 4.0i. The sphere's plasmon needs ε₁ near −3.5 and a small ε₂."]}, "run_times": {"this_property": ["r²SCAN single point with independent-particle optics (12 atoms, 320 k-points, 160-point k-mesh for the optics, 221 bands, k·p interpolation between the k-points): 4.0 min on 4 vCPUs (AMD EPYC)."]}}